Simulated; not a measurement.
{"formula": "Sn5Se4", "space_group": "P2_1/c", "property": "relaxed structure and formation energy", "method": {"name": "r²SCAN+rVV10", "program": "dft", "known_error": "On compounds with a large volume per atom in our tests, it missed measured formation enthalpies by 0.06 eV per atom and volumes by 1.7% on average. Its competing phases and elements may have used any of our builds. Put on one zero, their energies agreed within 0.13 meV per atom in nine of ten, but about one magnetic run in fifty ended in another state."}, "notes": ["The values with spin–orbit coupling rest on a further run, with no atom moved. All the others leave it out.", "The hull is built from a list of measured and predicted phases of these elements, in the same method. Most of those were relaxed by a learned potential and then loosely by DFT, which in a few left the potential's cell as it was.", "A label such as Sn1 counts that element's sites, in the structure's order.", "The formation energy is relative to grey Sn and trigonal Se.", "Our list of phases has no other structure of this formula, so none was compared."], "caution": "Some of these results are doubtful; see the notes after them.", "values": {"formation_energy_eV_per_atom": -0.328, "energy_above_hull_meV_per_atom": 97, "cohesive_energy_eV_per_atom": 3.45, "band_gap_eV": 0.19, "gap_is_direct": false, "least_direct_gap_eV": 0.59, "density_g_per_cm3": 5.82, "volume_Å3_per_atom": 28.83, "magnetic_order": "none", "formation_energy_with_spin_orbit_eV_per_atom": -0.321, "band_gap_with_spin_orbit_eV": 0.2, "least_direct_gap_with_spin_orbit_eV": 0.59, "dimensions_of_bonding": 3, "is_polar": false, "nearest_neighbours_Å": {"Sn–Se": 2.65}, "neighbours": {"Sn1": "2 Se at 2.89 Å and 4 Sn (2 at 3.03 and 2 at 3.09 Å)", "Sn2": "4 Se (3 at 2.65 to 2.69 and 1 at 3.43 Å) and 1 Sn at 3.09 Å [SnSe₄, with angles of 82 to 144°; 1 more Se at 3.95 Å]", "Sn3": "3 Se (1 at 2.70, 1 at 2.88 and 1 at 3.12 Å) and 1 Sn at 3.03 Å [SnSe₃, flat, with angles of 87, 89 and 174°]", "Se1": "4 Sn at 2.65 to 3.12 Å", "Se2": "4 Sn (3 at 2.68 to 2.88 and 1 at 3.43 Å)"}, "lowest_mixture_of_other_formulas": [{"formula": "SnSe", "space_group": "Pnma", "share_of_atoms": 0.889, "formation_energy_eV_per_atom": -0.478, "structure_is_from": "the Materials Project"}, {"formula": "Sn", "share_of_atoms": 0.111}], "energy_above_that_mixture_meV_per_atom": 97}, "structure": {"cell": {"a": 7.654, "b": 5.778, "c": 12.435, "beta": 109.32}, "sites": [["Sn", "2a", 0, 0, 0], ["Sn", "4e", 0.1825, 0.173, 0.7028], ["Sn", "4e", 0.3553, 0.7354, 1.0292], ["Se", "4e", 0.0967, 0.1333, 0.372], ["Se", "4e", 0.4298, 0.6148, 0.343]], "relaxed_in": "r²SCAN+rVV10", "before_relaxation": {"source": "a calculated one from the Open Quantum Materials Database", "space_group": "P2_1/c", "cell": {"a": 7.507, "b": 5.678, "c": 12.402, "beta": 101.86}, "sites": [["Sn", "2a", 0, 0, 0], ["Sn", "4e", 0.2087, 0.1653, 0.6818], ["Sn", "4e", 0.3387, 0.6885, 0.9953], ["Se", "4e", 0.0956, 0.1337, 0.3542], ["Se", "4e", 0.4605, 0.5594, 0.3401]]}}, "notes_on_the_results": {"notes": ["DFT reaches this structure both by itself and after a learned potential has taken the relaxation's first steps. No distortion of lower symmetry was looked for, except any that an order of spins or orbitals brings, so the crystal may be unstable against one.", "With a gap as narrow as this crystal's, r²SCAN+rVV10 can put the wrong valley lowest, as it does in Ge.", "The crystal's relaxation moved far from the starting structure.", "Through its 2 Se, Sn1 shares corners with 6 Sn (Sn–Se–Sn 108 to 112°). Through its 4 Se, Sn2 shares corners with 12 Sn (Sn–Se–Sn 90 to 125°). Through its 3 Se, Sn3 shares an edge with 1 Sn, and corners with 7 Sn (Sn–Se–Sn 90 to 121°).", "No moments survive from a start with parallel spins.", "The band gap is indirect, from a point near k = (0.1, 0.3, −0.31) to a point near k = (0.05, 0, −0.1). The least direct gap lies at a point near k = (0.25, 0.33, −0.07). Here k is in the reciprocal axes of the conventional cell.", "In r²SCAN+rVV10, a gap as narrow as this crystal's is often half the real one, or less."]}, "run_times": {"relaxation_and_ground_state": ["The learned potential PET-MAD, first guess at the structure, which DFT may not use (18 atoms): 13 s on 4 vCPUs (Intel Xeon).", "r²SCAN+rVV10 single point, 6 runs (18 atoms): from 15 s (24 k-points, light settings) to 46 s (24 k-points) on 4 vCPUs, summing to 2.5 min.", "r²SCAN+rVV10 relaxation, 3 runs (18 atoms): from 15 s (18 k-points, 2 steps) to 93 s (36 k-points, 10 steps) on 4 vCPUs (Intel Xeon), summing to 3.2 min.", "r²SCAN+rVV10 single point with band energies, 3 runs (18 atoms, 48 k-points): from 27 s (bands at 21 k-points) to 2.5 min (bands at 114 k-points) on 4 vCPUs (Intel Xeon), summing to 3.9 min.", "r²SCAN+rVV10 single point with band energies (18 atoms, 48 k-points, bands at 66 k-points): 57 s on 16 vCPUs (Intel Xeon).", "r²SCAN+rVV10 single point with band energies (18 atoms, 48 k-points, bands at 64 k-points): 3 s on one H100 GPU.", "r²SCAN+rVV10+SOC single point with band energies (18 atoms, 24 k-points, bands at 17 k-points): 85 s on 4 vCPUs (AMD EPYC 9R45).", "Together these used 60 vCPU-minutes and 3 s of an H100."]}}